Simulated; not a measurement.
{"formula": "C13H14Cl2SiZr", "space_group": "P-1", "property": "electric field gradients and quadrupole couplings", "method": {"name": "r²SCAN+rVV10", "program": "dft", "known_error": "In our tests on 74 crystals, 83 quadrupole couplings of various elements lay typically 10% from the measured ones, and within 25% four times in five, though small ones can be far off."}, "notes": ["The gradients are for atoms at rest. Vzz is the tensor's principal value of largest size. A coupling is the size of eQVzz/h, for the isotope's tabulated quadrupole moment Q (Stone, IAEA, INDC(NDS)-0833, 2021). A site's number counts its element's sites in the structure's order.", "Our tests had no ²H. Where water or a CH₃, NH₃ or NH₄ group turns, a measured coupling is an average, and can be far smaller.", "The remaining notes are on the crystal's structure and ground state.", "In a crystal of molecules, the gap in r²SCAN+rVV10 was typically 35 to 45% narrower than by G₀W₀ in our tests."], "caution": "Some of these results are doubtful; see the notes after them.", "values": {"sites": {"Zr": {"Vzz_1e21_V_per_m2": -2.77, "asymmetry": 0.97, "isotope": "91Zr", "quadrupole_coupling_size_MHz": 11.8, "highest_NQR_line_MHz": 3.14}, "Si": {"Vzz_1e21_V_per_m2": -2.3, "asymmetry": 0.62}, "C1": {"Vzz_1e21_V_per_m2": 2.6, "asymmetry": 0.3}, "C2": {"Vzz_1e21_V_per_m2": 1.97, "asymmetry": 0.22}, "C3": {"Vzz_1e21_V_per_m2": 2.63, "asymmetry": 0.29}, "C4": {"Vzz_1e21_V_per_m2": 1.81, "asymmetry": 0.26}, "C5": {"Vzz_1e21_V_per_m2": 2.78, "asymmetry": 0.22}, "C6": {"Vzz_1e21_V_per_m2": 2.85, "asymmetry": 0.68}, "C7": {"Vzz_1e21_V_per_m2": 2.75, "asymmetry": 0.22}, "C8": {"Vzz_1e21_V_per_m2": -1.04, "asymmetry": 0.99}, "C9": {"Vzz_1e21_V_per_m2": 2.77, "asymmetry": 0.69}, "C10": {"Vzz_1e21_V_per_m2": 2.08, "asymmetry": 0.36}, "C11": {"Vzz_1e21_V_per_m2": 2.12, "asymmetry": 0.4}, "C12": {"Vzz_1e21_V_per_m2": -1.1, "asymmetry": 0.94}, "C13": {"Vzz_1e21_V_per_m2": -1.19, "asymmetry": 0.44}, "H1": {"Vzz_1e21_V_per_m2": 2.88, "asymmetry": 0.04, "isotope": "2H", "quadrupole_coupling_size_MHz": 0.199, "highest_NQR_line_MHz": 0.152}, "H2": {"Vzz_1e21_V_per_m2": 2.94, "asymmetry": 0.06, "isotope": "2H", "quadrupole_coupling_size_MHz": 0.203, "highest_NQR_line_MHz": 0.156}, "H3": {"Vzz_1e21_V_per_m2": 2.93, "asymmetry": 0.06, "isotope": "2H", "quadrupole_coupling_size_MHz": 0.202, "highest_NQR_line_MHz": 0.155}, "H4": {"Vzz_1e21_V_per_m2": 2.86, "asymmetry": 0.05, "isotope": "2H", "quadrupole_coupling_size_MHz": 0.198, "highest_NQR_line_MHz": 0.151}, "H5": {"Vzz_1e21_V_per_m2": 2.9, "asymmetry": 0.05, "isotope": "2H", "quadrupole_coupling_size_MHz": 0.2, "highest_NQR_line_MHz": 0.153}, "H6": {"Vzz_1e21_V_per_m2": 2.81, "asymmetry": 0.05, "isotope": "2H", "quadrupole_coupling_size_MHz": 0.194, "highest_NQR_line_MHz": 0.148}, "H7": {"Vzz_1e21_V_per_m2": 2.94, "asymmetry": 0.04, "isotope": "2H", "quadrupole_coupling_size_MHz": 0.203, "highest_NQR_line_MHz": 0.154}, "H8": {"Vzz_1e21_V_per_m2": 2.97, "asymmetry": 0.04, "isotope": "2H", "quadrupole_coupling_size_MHz": 0.205, "highest_NQR_line_MHz": 0.156}, "H9": {"Vzz_1e21_V_per_m2": 2.91, "asymmetry": 0.05, "isotope": "2H", "quadrupole_coupling_size_MHz": 0.201, "highest_NQR_line_MHz": 0.153}, "H10": {"Vzz_1e21_V_per_m2": 2.87, "asymmetry": 0.05, "isotope": "2H", "quadrupole_coupling_size_MHz": 0.198, "highest_NQR_line_MHz": 0.151}, "H11": {"Vzz_1e21_V_per_m2": 2.76, "asymmetry": 0.01, "isotope": "2H", "quadrupole_coupling_size_MHz": 0.191, "highest_NQR_line_MHz": 0.143}, "H12": {"Vzz_1e21_V_per_m2": 2.81, "asymmetry": 0.01, "isotope": "2H", "quadrupole_coupling_size_MHz": 0.194, "highest_NQR_line_MHz": 0.146}, "H13": {"Vzz_1e21_V_per_m2": 2.87, "asymmetry": 0.06, "isotope": "2H", "quadrupole_coupling_size_MHz": 0.198, "highest_NQR_line_MHz": 0.152}, "H14": {"Vzz_1e21_V_per_m2": 2.87, "asymmetry": 0.06, "isotope": "2H", "quadrupole_coupling_size_MHz": 0.198, "highest_NQR_line_MHz": 0.152}, "Cl1": {"Vzz_1e21_V_per_m2": 8.24, "asymmetry": 0.74, "Vzz_axis": "towards a neighbouring Zr", "isotope": "35Cl", "quadrupole_coupling_size_MHz": 16.3, "highest_NQR_line_MHz": 8.84}, "Cl2": {"Vzz_1e21_V_per_m2": 7.48, "asymmetry": 0.88, "Vzz_axis": "towards a neighbouring Zr", "isotope": "35Cl", "quadrupole_coupling_size_MHz": 14.8, "highest_NQR_line_MHz": 8.29}}}, "structure": {"cell": {"a": 7.395, "b": 8.551, "c": 10.683, "alpha": 86.42, "beta": 81.16, "gamma": 88.75}, "sites": [["Zr", "2i", 0.1664, 0.2373, 0.1608], ["Si", "2i", 0.3507, 0.2157, 0.4268], ["C", "2i", 0.0791, 0.5218, 0.2084], ["C", "2i", 0.086, 0.4331, 0.3246], ["C", "2i", 0.1059, 0.9425, 0.2013], ["C", "2i", 0.1069, 0.0116, 0.3187], ["C", "2i", 0.2572, 0.527, 0.1399], ["C", "2i", 0.2702, 0.3845, 0.3298], ["C", "2i", 0.2831, 0.9534, 0.1324], ["C", "2i", 0.2901, 0.2149, 0.6031], ["C", "2i", 0.2875, 0.0631, 0.3243], ["C", "2i", 0.3744, 0.4403, 0.2123], ["C", "2i", 0.3945, 0.0296, 0.2059], ["C", "2i", 0.4164, 0.7569, 0.5319], ["C", "2i", 0.4792, 0.2956, 0.5977], ["H", "2i", 0.0115, 0.1057, 0.831], ["H", "2i", -0.0115, 0.0255, 0.3907], ["H", "2i", 0.0301, 0.5948, 0.6031], ["H", "2i", 0.042, 0.4275, 0.8239], ["H", "2i", 0.1709, 0.2778, 0.6488], ["H", "2i", 0.2931, 0.0972, 0.6492], ["H", "2i", 0.2963, 0.5838, 0.0469], ["H", "2i", 0.3257, 0.9132, 0.0386], ["H", "2i", 0.3239, 0.6722, 0.5872], ["H", "2i", 0.3411, 0.8663, 0.5184], ["H", "2i", 0.4518, 0.7368, 0.321], ["H", "2i", 0.4606, 0.4227, 0.5937], ["H", "2i", 0.4622, 0.9433, 0.822], ["H", "2i", 0.4802, 0.5789, 0.8159], ["Cl", "2i", 0.16, 0.7661, 0.8569], ["Cl", "2i", 0.2962, 0.2593, 0.9367]], "relaxed_in": "r²SCAN+rVV10", "starting_structure": "a measured one from the Crystallography Open Database"}, "ground_state": {"method": "r²SCAN+rVV10", "program": "dft", "energy_above_hull_meV_per_atom": 156, "magnetic_order": "none"}, "notes_on_the_results": {"notes": ["By Löwdin's projections, Cl1's p orbital along the axis of Vzz holds 1.72 electrons, and the two across it 1.89 each on average; Cl2's p orbital along the axis of Vzz holds 1.72 electrons, and the two across it 1.88 each on average. These counts move charge from anions to cations, so they compare only between sites with like neighbours, and to about 0.03 electron. In our tests an imbalance of under 0.2 electron followed the gradient poorly.", "Where the asymmetry is near 1, Vzz's sign and axis say little."]}, "run_times": {"this_property": ["r²SCAN+rVV10 single point with electric field gradients (62 atoms, 60 k-points): 15 s on 16 vCPUs (AMD EPYC).", "r²SCAN+rVV10 single point (62 atoms, 60 k-points): 38 s on 16 vCPUs (AMD EPYC).", "Together these used 14 vCPU-minutes."]}}